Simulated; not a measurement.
{"formula": "TlZrF5", "space_group": "P2_1/c", "property": "Seebeck coefficient against doping and temperature", "of": {"carriers": "holes"}, "method": {"name": "Boltzmann equation at a constant relaxation time, on HSE06's bands with spin–orbit coupling, as our own script fitted them to its levels and r²SCAN's", "program": "The DFT code and BoltzTraP2 26.3.1", "known_error": "In our only tests with gaps over 1 eV in r²SCAN, on three oxides and TiCoSb, whose gaps reach 2.2 eV, it fell short of all 14 measured coefficients, typically by a third."}, "notes": ["BoltzTraP2 interpolated the bands from 318 k-points that symmetry leaves distinct, and misses further points near the edges by about 1 meV.", "Each mass is that of one parabolic band with as many holes and the same conductivity or Seebeck coefficient.", "The values without an axis are for grains of all orientations side by side. In so low a symmetry the axes are the conductivity's principal ones, which are found anew at each doping and temperature.", "While one sign of carrier conducts, the coefficient depends on how the relaxation time changes with energy, and not on its length. The second set of values has scattering in proportion to the density of states, which in doped crystals missed measurements by more, nearly always falling short, and sometimes had the wrong sign.", "Doping only moves the Fermi level in the static crystal's bands, which is crude at 10²¹ per cm³. Phonon drag and polarons are left out, and whether the crystal can be so doped or so heated isn't calculated.", "The remaining notes are on the crystal's structure and ground state.", "The gap of a halide in r²SCAN is typically 25 to 35% too narrow, by our tests.", "With spin–orbit coupling a gap in r²SCAN is usually too narrow, so it needn't be nearer the real one than the gap without."], "caution": "Some of these results are doubtful; see the notes after them.", "structure": {"cell": {"a": 7.311, "b": 7.959, "c": 7.954, "beta": 114.89}, "sites": [["Tl", "4e", 0.0652, 0.0404, 0.3016], ["Zr", "4e", 0.4882, 0.6623, 0.66], ["F", "4e", 0.1955, 0.7073, 0.5974], ["F", "4e", 0.2195, 0.2081, 0.6687], ["F", "4e", 0.3219, 0.0079, 0.9353], ["F", "4e", 0.4811, 0.7106, 0.9314], ["F", "4e", 0.4943, 0.5647, 0.2083]], "relaxed_in": "r²SCAN", "starting_structure": "a measured one from the Crystallography Open Database"}, "values": {"net_doping_per_cm3": [1e+18, 1e+19, 1e+20, 1e+21], "seebeck_coefficient_microvolt_per_K": {"300 K": [633, 435, 242, 80], "600 K": [725, 526, 330, 146], "900 K": [774, 576, 378, 186]}, "seebeck_coefficient_with_scattering_by_density_of_states_microvolt_per_K": {"300 K": [565, 368, 178, 19], "600 K": [664, 466, 269, 92], "900 K": [734, 536, 340, 161]}, "seebeck_coefficient_by_axis_microvolt_per_K": {"best conducting": {"300 K": [641, 444, 252, 88], "600 K": [733, 535, 338, 152], "900 K": [779, 580, 383, 190]}, "second": {"300 K": [623, 425, 231, 59], "600 K": [704, 505, 308, 156], "900 K": [787, 589, 392, 203]}, "third": {"300 K": [629, 431, 239, 87], "600 K": [730, 532, 336, 121], "900 K": [749, 550, 352, 159]}}, "conductivity_over_relaxation_time_1e18_per_ohm_m_s": {"300 K": [0.012, 0.12, 1.2, 8.4], "600 K": [0.0077, 0.077, 0.75, 6.0], "900 K": [0.0054, 0.054, 0.54, 4.6]}, "conductivity_over_relaxation_time_by_axis_1e18_per_ohm_m_s": {"best conducting": {"300 K": [0.017, 0.17, 1.7, 13], "600 K": [0.012, 0.12, 1.1, 9.4], "900 K": [0.0085, 0.084, 0.83, 7.3]}, "second": {"300 K": [0.011, 0.11, 1.1, 6.5], "600 K": [0.0061, 0.06, 0.58, 4.3], "900 K": [0.0041, 0.04, 0.4, 3.5]}, "third": {"300 K": [0.0088, 0.088, 0.84, 5.8], "600 K": [0.0055, 0.055, 0.54, 4.2], "900 K": [0.0038, 0.038, 0.37, 3.0]}}, "fermi_level_below_the_valence_band_top_eV": {"300 K": [-0.13, -0.07, 0.0, 0.09], "600 K": [-0.33, -0.21, -0.09, 0.05], "900 K": [-0.55, -0.37, -0.19, 0.0]}, "conductivity_mass_in_electron_masses": {"300 K": [2.3, 2.3, 2.4, 3.3], "600 K": [3.6, 3.7, 3.8, 4.7], "900 K": [5.2, 5.2, 5.3, 6.1]}, "seebeck_mass_in_electron_masses": {"300 K": [2.9, 2.9, 3.0, 2.8], "600 K": [3.0, 3.0, 3.0, 2.9], "900 K": [2.9, 2.9, 2.9, 2.8]}, "highest_power_factor_over_relaxation_time_1e10_W_per_m_K2_s": {"300 K": 8.3, "600 K": 13, "900 K": 16}, "doping_at_that_power_factor_per_cm3": {"300 K": 3e+20, "600 K": 6e+20, "900 K": 1e+21}, "seebeck_coefficient_at_that_power_factor_microvolt_per_K": {"300 K": 163, "600 K": 183, "900 K": 186}, "gap_of_these_bands_eV": 5.68}, "ground_state": {"method": "r²SCAN", "program": "dft", "energy_above_hull_meV_per_atom": 0, "magnetic_order": "none"}, "notes_on_the_results": {"notes": ["The bands are r²SCAN's, corrected by a fit to HSE06's own levels at 48 k-points. Near the edges the fit misses a point that is left out of it by about 8 meV, on average.", "The bands have a gap of 5.68 eV, against a gap of 4.95 eV in r²SCAN with spin–orbit coupling.", "Within 0.3 eV of their top, the valence bands have maxima at a point near k = (0.32, 0, −0.15) (2 valleys), at the zone-boundary point k = (0, 0.5, 0) (one valley, 0.14 eV lower), at the zone-boundary point k = (0.5, 0, 0) (one valley, 0.18 eV lower) and at a point near k = (0.02, 0.04, 0.17) (2 valleys, 0.25 eV lower). Here k is in the reciprocal axes of the conventional cell. Near the valence band's top the fit misses one of HSE06's own levels by 36 meV, so a valley there may be only the fit's, and the holes' masses and coefficients may be well off. Valleys with a barrier of under 15 meV between them count as one.", "The highest power factor is sought among the dopings of 10¹⁷ to 10²¹ per cm³ that give the coefficient the carriers' own sign, and leave the Fermi level within 0.5 eV of the gap. At 900 K it is still rising at one of those limits."]}, "run_times": {"this_property": ["r²SCAN+SOC single point with band energies, 8 runs (28 atoms, 24 k-points): from 19 s (bands at 14 k-points) to 1.9 min (bands at 61 k-points) on 16 vCPUs, summing to 9.5 min.", "Gaussian-process model of a hybrid's correction to the bands, 4 runs: 2 s each on 4 vCPUs (AMD EPYC), summing to 8 s.", "HSE06+SOC single point with band energies, 7 runs (28 atoms, 12 k-points, bands at 6 k-points, light settings): 2.1 to 3.2 min each on 32 vCPUs (Intel Xeon), summing to 18 min.", "BoltzTraP2, band interpolation and Boltzmann transport (28 atoms, 10 bands, 318 irreducible k-points): 4 s on 4 vCPUs (AMD EPYC).", "BoltzTraP2, band interpolation and search for valleys (28 atoms, 10 bands, 318 irreducible k-points): 3 s on 4 vCPUs (AMD EPYC).", "Together these used 12 vCPU-hours."]}}